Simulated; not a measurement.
{"formula": "Cs2CdF5", "space_group": "P4/mmm", "property": "orbital make-up of the electronic states", "method": {"name": "r²SCAN, with Löwdin's projections of the states", "program": "our DFT code", "known_error": "In our tests on 61 crystals, our DFT code and VASP agreed within 0.05 eV on a centre and 1 point on a share nine times in ten, but another choice of orbitals often changes a share by 10 to 60% of itself, and typically moves a centre by 0.1 eV, or by 0.3 for an early metal's d and 0.7 for a metal's p."}, "notes": ["Our DFT code projects the states on free atoms' orbitals, made orthogonal by Löwdin's method, and our own script averages over energy, so counts and shares are approximate.", "A shell's centre is the mean energy of the middle 80% of its filled states, over all its element's atoms, and its marks are the means around their 10% and 90% points. Its count includes its share of the bonds, so a formally empty shell has one too.", "What a shell has below the lowest energy that is counted, as in the 2s bands of N, O and F, is left out, so its count can be short.", "In our tests against measurement (in arXiv:1505.05245 and arXiv:2007.11150), r²SCAN put the d states of Zn and Cd 1.6 to 3.2 eV too high.", "Energies are from the Fermi level, and states are counted down to −12 eV, or −17 for Cs 5p and Cd 4d. A shell may have gaps between its marks, so its centre is a mean and needn't be a level. Weight in a distant band can pull a mark far out, and the centre too.", "Densities of states are of both spins, and are converged to about 5%, except beside narrow peaks and in dips. Those at the Fermi level are averaged over about 0.1 eV, so beside a steep edge they take in its tail.", "The empty d shell of Cs isn't projected on, though those of Ca, Sr and Ba are. So the other atoms' figures take in part of that weight, and can read up to about a fifth higher than they would beside one of those three.", "The rest of the states lies in shells that aren't named, such as most elements' outer s, or in no orbital, as between the atoms. Most metals' empty p shells aren't projected on, so their neighbours' counts and shares take in part of that weight.", "These states are calculated without spin–orbit coupling, which would split Cs 5p.", "The remaining notes are on the crystal's structure and ground state.", "Without a U, r²SCAN can turn an insulating oxide or halide with moments into a metal.", "r²SCAN can give a metal moments that are too large, or that the real one lacks, and can choose the wrong order."], "caution": "The crystal's structure or ground state is in some doubt; see the notes after the results.", "structure": {"cell": {"a": 6.456, "c": 4.414}, "sites": [["Cs", "2e", 0, 0.5, 0.5], ["Cd", "1a", 0, 0, 0], ["F", "1b", 0, 0, 0.5], ["F", "4j", 0.228, 0.228, 0]], "relaxed_in": "r²SCAN", "starting_structure": "a calculated one from the Alexandria database"}, "values": {"filled_shells": {"Cs 5p": {"electrons_per_atom": 6.0, "centre_eV": -5.38, "lower_mark_eV": -5.7, "upper_mark_eV": -4.7}, "Cd 4d": {"electrons_per_atom": 9.7, "centre_eV": -6.12, "lower_mark_eV": -6.7, "upper_mark_eV": -3.4}, "F 2p": {"electrons_per_atom": 5.7, "centre_eV": -1.87, "lower_mark_eV": -4.0, "upper_mark_eV": -1.2}}, "states_at_the_fermi_level_per_eV_per_atom": 0.34, "mean_states_per_eV_per_atom_in_ranges_from_the_fermi_level": {"−1.5 to 0 eV": 0.75, "−0.3 to 0 eV": 0.14, "0 to 0.3 eV": 0.41, "0 to 1.5 eV": 0.082}, "shares_at_the_fermi_level_percent": {"F 2p": 79, "Cd 4d": 20, "the rest": 1}, "states_at_the_fermi_level_per_eV_per_atom_of_its_element": {"Cd 4d": 0.54, "F 2p": 0.42}}, "ground_state": {"method": "r²SCAN", "program": "our DFT code", "energy_above_hull_meV_per_atom": 33, "magnetic_order": "ferromagnetic", "kind_of_order_is_decided_in_this_method": false}, "notes_on_the_results": {"notes": ["Within 1.5 eV of the Fermi level the density of states, per eV and atom and averaged over about 0.1 eV, is highest (4.00) at the lower end of that range. Within 1.5 eV of the Fermi level it is lowest (0.000) at the upper end of that range.", "The remaining notes are on the crystal's structure and ground state.", "The magnetic order is undecided, since the lowest states are too close to rank with confidence.", "The Cd ions lie on a symmetry axis and, by a rough count from the net moment, may have their d level partly filled. Uniform strains that split it led to no clearly lower state, but no run started from a Jahn–Teller distortion that alternates from ion to ion. So r²SCAN could have missed a gap that needs such a distortion, or an order of the orbitals or charges."]}, "run_times": {"this_property": ["Our DFT code, r²SCAN single point with density of states (8 atoms, 288 k-points, 1,500-point k-mesh for the density of states, spin-polarised): 54 s on 16 vCPUs (Intel Xeon)."]}}